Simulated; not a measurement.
{"formula": "VFe4Ge", "space_group": "C2/m", "property": "plasma frequency and Fermi velocity", "method": {"name": "r²SCAN", "program": "The DFT code and BoltzTraP2 26.3.1", "known_error": "In our tests on 28 metals, its plasma frequencies missed the measured ones by 13% in the median and were mostly too high, most of all in the magnets Fe and FeSn, at 1.7 and 2.6 times the measured."}, "notes": ["BoltzTraP2 interpolated the bands from 6458 irreducible k-points. The sums over the Fermi surface are at 300 K, without spin–orbit coupling. The plasma frequency is Drude's, unscreened. All electrons are taken to have one mean free path λ, which isn't calculated. Correlations that make electrons heavier are left out.", "These are the figures of the magnetic order that is given, and can change much with that order.", "The remaining notes are on the crystal's structure and ground state.", "r²SCAN puts the magnetic metals Cr, Fe and Co too low in energy beside many of their compounds, so one that has been made can seem unstable, most of all where that element is among its competing phases.", "r²SCAN can give a metal moments that are too large, or that the real one lacks, and can choose the wrong order."], "structure": {"cell": {"a": 8.854, "b": 3.046, "c": 5.758, "beta": 108.7}, "sites": [["V", "2a", 0, 0, 0], ["Fe", "4i", 0.327, 0, 0.6677], ["Fe", "4i", 0.3314, 0, 0.1599], ["Ge", "2c", 0, 0, 0.5]], "relaxed_in": "r²SCAN", "starting_structure": "a calculated one from the Alexandria database"}, "values": {"plasma_frequency_eV": 3.66, "rms_fermi_velocity_1e5_m_per_s": 3.21, "resistivity_times_mean_free_path_1e-16_ohm_m2": 13.5, "lowest_plasma_frequency_eV": 2.99, "highest_plasma_frequency_eV": 4.26, "resistivity_times_mean_free_path_along_best_axis_1e-16_ohm_m2": 10.5, "resistivity_times_mean_free_path_along_worst_axis_1e-16_ohm_m2": 18.5, "spin_polarisation_of_current_percent": 43}, "ground_state": {"method": "r²SCAN", "program": "dft", "energy_above_hull_meV_per_atom": 82, "magnetic_order": "ferrimagnetic"}, "notes_on_the_results": {"notes": ["The plasma frequency is 4.26 eV at 3° from c, 3.63 along b and 2.99 at 3° from the normal to the bc plane, with a root mean square of 3.66.", "The resistivity times λ is 10.5 × 10⁻¹⁶ Ω m² along c, 13.7 along b and 18.5 normal to the bc plane, with a harmonic mean of 13.5.", "The mean plasma frequency is 3.10 eV for the majority spin and 1.95 eV for the minority spin, which add in squares. In these sums the two spins have 0.23 and 0.38 states per eV and atom, with root-mean-square velocities of 4.44 and 2.16 × 10⁵ m/s. With one relaxation time, the current's spin polarisation is 43%, in favour of the majority spin."]}, "run_times": {"this_property": ["r²SCAN single point with band energies, 18 runs (6 atoms, 1,152 k-points, spin-polarised): from 14 s (bands at 656 k-points) to 27 s (bands at 718 k-points) on 16 vCPUs, summing to 6.0 min.", "BoltzTraP2, band interpolation and Boltzmann transport, 3 runs (6 atoms, 10 bands): from 8 s (262 irreducible k-points) to 27 s (1,969 irreducible k-points) on 4 vCPUs (AMD EPYC), summing to 44 s.", "BoltzTraP2, band interpolation and Boltzmann transport (6 atoms, 10 bands, 6,458 irreducible k-points): 95 s on 32 vCPUs (AMD EPYC).", "Together these used 2.5 vCPU-hours."]}}